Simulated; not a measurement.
{"defect": "a vacancy of Ga", "passivant": "3 H", "place": "5.4 Å into the In₀.₅Ga₀.₅As from interface 1, the upper As-terminated (001) face of In₀.₅Ga₀.₅As under Al₂O₃", "stack": "Al₂O₃ on As-terminated In₀.₅Ga₀.₅As(001)", "series": ["H at one Ga vacancy (at Ga76, a vacancy of Ga) in a stack of Al₂O₃ on As-terminated In₀.₅Ga₀.₅As(001), by the number of passivating atoms"], "model": "The clean cell has 247 atoms and is 11.8 × 11.7 Å in the plane. It repeats 20 Å of In₀.₅Ga₀.₅As and 12 Å of amorphous Al₂O₃, with no vacuum. The cell is a periodic stack of 20 Å of In₀.₅Ga₀.₅As(001), at its own r²SCAN lattice in the plane, and 12 Å of amorphous Al₂O₃, of about 3.2 g/cm³. The alloy is ordered, with In and Ga in alternate planes that are normal to the interface. The channel's two faces have 13 As–Al and 4 As–H bonds, and 4 As–As between their own atoms. The film has just enough oxygen to close every shell. The learned potentials NEP89 and PET-MAD melted the film and cooled it over about 110 ps, with restraints that kept the faces' chosen bonds, the layers and a small dipole, and kept it from crystallising. It was chosen from several such quenches for a clean gap and a weak field in the channel, in r²SCAN. r²SCAN made and undid 12 defects in it, to let it settle, and relaxed its atoms and its period. A real interface has many local structures, and this is only one model. Its faces' As was allowed to bond to the film's metal but not to O, which sets a large dipole. Seven As atoms there are threefold. In HSE06 the film's bands, and probably its defects' levels with them, lie 1.7 eV lower against the channel than on a cation-terminated (001) face, and the barrier for electrons is 1.1 eV in place of 2.8. Measured barriers are nearer the latter.", "method": "Plane-wave PAW DFT in our DFT code, with waves that fade out about a cutoff of 510 eV and end at 561, the one k-point (¼, ¼, ¼) and 0.01 eV of Gaussian smearing. The meta-GGA r²SCAN and the screened hybrid HSE06 each relaxed all the atoms, at a fixed lattice. The learned potential PET-MAD, which knows no charge, relaxed 70 starts of the bare defect and 56 with the passivant, and proposed their forms. Rough neutral single points, and then the relaxed states' orbitals, suggested which charges could be stable with the Fermi level between about -0.2 and 1.2 eV on HSE06's scale below. No charge past ±4 was tried, nor past ±2 in a cell that differs from the clean one only by an O atom or an added H. r²SCAN relaxed the likeliest forms, and any that were built by rule, with the charge +3, +2, +1, 0, −1, −2 or −3 when bare and +3, +2, +1 or 0 with the passivant. In each charge that the bare defect or the passivated one held, it also relaxed any new form among the lowest two that another learned potential found from those forms and 32 or more distortions. For the bare and the passivated defect that search had two rounds, whose starts and forms are counted together, repeats included. The second had more and other distortions, and handed up to twice as many forms to r²SCAN. HSE06 relaxed the lowest of them, and further starts. Each charge's lowest state was then solved again with a free spin and a search for lower electronic states. A charge counts only if it stays at the defect, and its periodic images are removed by this study's own solution of Komsa and Pasquarello's model for layered dielectrics. The single points are only of the charges that HSE06 holds. So small a cell can't show a shallow level. A layer's band edges are calculated apart, in the same functional on a k-mesh, and lined up by the potential at its inner atoms. They are the bulk material's, and lack a thin layer's confinement, though a monolayer's are those of the lone sheet. A crystal's have r²SCAN's shift from spin–orbit coupling, which nothing else has, and a glass's lie in the tails of its bands. No energy has vibrations or temperature.", "known_errors": "Against 10 measured activation energies of H₂'s reaction with dangling bonds and of the H's loss, with zero-point terms, HSE06 was 0.35 eV off on average (16% of their size). That missed our marks, but beat predicting no change between like cases. The others' mean misses were: HISS 0.36 eV (17%), r²SCAN 0.39 eV (18%). At the Si and Ge of a channel, its barriers counted from H₂ in the gas were on average 0.33 eV too low (21%), and its energies to free an H atom 0.48 eV too high (18%). Some of the measured barriers count from H₂ dissolved in the oxide, which could move that first error by 0.1 eV (6%) either way. Those are all in Si, SiGe, SiC or SiO₂, and no other material's, passivant's or step's energy was checked. r²SCAN's anharmonic X–H stretches were on average 2.6% from 12 measured ones, some of them on free surfaces. That failed our check, as it did no better between like cases than predicting no change. Against 10 measured levels of dangling bonds at Si and SiC under SiO₂, HSE06 was 0.58 eV off on average (28% of the gap). That failed our check, as it did no better between like cases than predicting no change. On Si its +1/0 levels were on average 0.31 eV too low (28%), and its 0/−1 levels 0.13 eV too high (12%). On SiC those of a C adatom over a second-layer C, which may not be the measured centre, were 2.01 eV too high (62%). Against 46 measured levels of main-group defects in bulk crystals, placed in the middle of such stacks' channels, HSE06 gave a value for 43, and was 0.13 eV off on average (7% of the gap). That missed our marks, but beat predicting no change between like cases. Against 24 measured levels of transition metals placed likewise, HSE06 was 0.18 eV off on average (13% of the gap). That passed our check. Against 9 measured levels in insulators, which are less surely assigned, HSE06 gave a value for 7, and was 0.54 eV off on average (8% of the insulator's calculated gap), mostly too low. That missed our marks, but beat predicting no change between like cases. Against 36 measured valence offsets at insulators, HSE06 was 0.73 eV off on average (36% of their size), mostly too low. That missed our marks, but beat predicting no change between like cases. HSE06's isotropic hyperfine couplings were a median of 22% from 9 measured ones. That missed our marks, but beat predicting no change between like cases. This stack's HSE06 barrier for holes from In₀.₅Ga₀.₅As into amorphous Al₂O₃, as a mean over its interfaces, is 1.17 eV (44%) over one laboratory's measurement. This stack's HSE06 barrier for electrons from the valence edge of In₀.₅Ga₀.₅As into amorphous Al₂O₃, as a mean over its interfaces, is 1.76 eV (52%) under the median of 2 laboratories' measurements. A 4×4 k-mesh moved r²SCAN's formation energies of seven defects by up to 0.03 eV (about 1%) in a stack on Si that is 12 Å wide, and a Si vacancy's by 0.18 eV (about 5%) in one of 11 Å. The search for forms had one round unless the method says two, and it can miss a lower one, above all in a glass. After one round, a harder search put some charge over 0.1 eV lower in r²SCAN in 18 of 70 random defects, by 0.55 eV on average (19% of those formation energies) and up to 1.3. After two, a third round did so in 8 of 50 others, by 0.47 eV on average (23% of those formation energies) and up to 1.0. A state with fewer than two unpaired electrons had our DFT code's light search for lower electronic states, and its standard one lowered none of 180 such states. In 139 defects, VASP's r²SCAN levels on the same structures differed by 0.02 eV on average (0.8% of the first layer's HSE06 gap). In 73 cases drawn at random, a wider search from another seed found a passivated form over 0.1 eV lower in r²SCAN for 21, by up to 3.44 eV (74% of its binding energy). In 69 cases, VASP's r²SCAN binding energy on the same structures differed by 0.03 eV on average (0.5%).", "notes": ["The lone interstitial: In HSE06's charge +1 it brings the new bond As51–H248.", "At a level outside the gap of In₀.₅Ga₀.₅As, one of the two charges would in time give its carrier to those bands. It stays at the defect here, since this thin cell's gap is wider or its own atoms hold it.", "Bare: In HSE06's charge +3, +2, +1 and 0 a neighbouring As has moved into the vacant site and left its own, which makes another defect. So a level between such a charge and another joins two different defects.", "Bare: In a separate study of the same states, a cell of twice the area moved HSE06's level −1/−2 by -0.13 eV (25% of the gap). So the levels aren't converged to better than that."], "conventions": "Edges, levels and orbitals count from each functional's own valence edge of In₀.₅Ga₀.₅As, where that layer comes nearest to the bare defect, though a lone interstitial inside that layer counts from the edge at its own place. A built-in field makes that edge vary with depth, which moves any energy that changes the charge. A binding energy is what it takes to remove the passivant, and a reaction energy is negative where passivation gives energy off. An energy at an edge or at mid-gap has the Fermi level there in In₀.₅Ga₀.₅As, and each defect in its lowest held charge. Atoms keep their numbers in the clean stack, added ones follow those, and z runs across the layers. Each near atom is at its periodic image nearest the defect, so a bond may cross the cell's edge. An IAO charge is an atom's charge in our DFT code's intrinsic atomic orbitals.", "band_edges_eV": {"HSE06": {"In₀.₅Ga₀.₅As": {"valence": 0.0, "conduction": 0.52}, "amorphous Al₂O₃": {"valence": -4.06, "conduction": 1.37}}, "HISS": {"In₀.₅Ga₀.₅As": {"valence": 0.0, "conduction": 0.84}, "amorphous Al₂O₃": {"valence": -4.66, "conduction": 1.85}}, "TASK": {"In₀.₅Ga₀.₅As": {"valence": 0.0, "conduction": 0.83}, "amorphous Al₂O₃": {"valence": -3.77, "conduction": 2.35}}, "r²SCAN": {"In₀.₅Ga₀.₅As": {"valence": 0.0, "conduction": 0.19}, "amorphous Al₂O₃": {"valence": -3.41, "conduction": 0.96}}, "G₀W₀ from HSE06, in the bulk crystal, on HSE06's scale, with no like correction to the defect's levels": {"known_error": "G₀W₀'s edges aren't shown to be better than the hybrids'. It has no vertex terms or vibrations, its gap of Si is 1.41 eV, or 26% over the 1.12 measured at room temperature, and a start from r²SCAN made seven crystals' gaps 6 to 15% narrower.", "In₀.₅Ga₀.₅As": {"valence": -0.53, "conduction": 0.14}}}, "binding_energy_eV": {"against 3 free H atoms": {"with both in charge +2": {"HSE06": 7.37, "HISS": 7.74, "r²SCAN": 7.49}, "with both in charge +1": {"HSE06": 6.95, "HISS": 7.28, "r²SCAN": 7.22}, "with both in charge 0": {"HSE06": 8.37, "HISS": 8.79, "r²SCAN": 8.47}, "at the valence edge": {"HSE06": 7.53, "HISS": 7.63, "r²SCAN": 7.9}, "at mid-gap": {"HSE06": 7.79, "HISS": 8.17, "r²SCAN": 8.0}, "at the conduction edge": {"HSE06": 8.05, "HISS": 8.26, "r²SCAN": 8.09}}, "against 3 separate atoms of interstitial H, as found at one place 9.1 Å into the In₀.₅Ga₀.₅As": {"at the valence edge, where HSE06 gives that the charge +1": {"HSE06": 2.57, "r²SCAN": 3.29}, "at mid-gap, where HSE06 gives that the charge +1": {"HSE06": 3.61, "r²SCAN": 3.68}, "at the conduction edge, where HSE06 gives that the charge +1": {"HSE06": 4.65, "r²SCAN": 4.06}}}, "reaction_energy_at_mid-gap_eV": {"exchanging atoms with H₂ molecules": {"HSE06": -0.99, "HISS": -1.38, "r²SCAN": -0.99}}, "effect on the gap of In₀.₅Ga₀.₅As": {"bare, it has the charge +1 across the gap, as a fixed charge or an ionised donor; with the passivant, it is neutral across the gap": ["HSE06", "r²SCAN"], "bare, it has a deep level in the gap; with the passivant, it is neutral across the gap": ["HISS", "TASK"]}, "lowest_held_charges_as_the_Fermi_level_rises_through_that_gap": {"bare": {"HSE06": ["+1"], "HISS": ["+3", "+1", "−3"], "TASK": ["+1", "−2", "−3"], "r²SCAN": ["+1"]}, "passivated": {"HSE06": ["0"], "HISS": ["0"], "TASK": ["0"], "r²SCAN": ["0"]}}, "charge_transition_levels_eV": {"bare": {"+3/+2, which are never the lowest together in HSE06": {"HSE06": 0.12, "HISS": 0.3, "TASK": -0.06, "r²SCAN": -0.12}, "+3/+1": {"HSE06": -0.1, "HISS": 0.06, "r²SCAN": -0.31}, "+2/+1, which are never the lowest together in HSE06": {"HSE06": -0.31, "TASK": -0.51, "r²SCAN": -0.5}, "+1/0, which are never the lowest together in HSE06": {"HSE06": 0.84, "HISS": 1.05, "TASK": 0.8, "r²SCAN": 0.57}, "+1/−3": {"HSE06": 0.58, "HISS": 0.76, "TASK": 0.44, "r²SCAN": 0.34}, "−2/−3, which are never the lowest together in HSE06": {"HSE06": 0.52, "HISS": 0.74, "TASK": 0.45, "r²SCAN": 0.35}}, "passivated": {"+2/+1, which are never the lowest together in HSE06": {"HSE06": 0.11, "HISS": 0.27, "TASK": -0.19, "r²SCAN": -0.23}, "+2/0": {"HSE06": -0.24, "HISS": -0.1, "TASK": -0.44, "r²SCAN": -0.45}, "+1/0, which are never the lowest together in HSE06": {"HSE06": -0.58, "HISS": -0.47, "TASK": -0.69, "r²SCAN": -0.68}}}, "agreement_of_the_functionals": {"spread_of_the_binding_energy_at_mid-gap": "0.38 eV, or 5% of HSE06's binding energy", "all_give_the_reaction_with_the_elements_one_sign": true}, "bare_at_mid-gap_in_HSE06": [{"charge": "+1", "net_spin_moment_mu_B": 0, "atoms": [{"atom": "As84", "bonds_angstrom": {"As66": 2.491, "As67": 2.52, "As81": 2.548}, "bond_angles_degrees": [102.9, 107.7, 107.8], "iao_charge": 0.14, "iao_charge_in_the_clean_stack": -0.17}, {"atom": "As67", "bonds_angstrom": {"As84": 2.52, "Ga60": 2.547, "In59": 2.639, "In75": 2.66}, "bond_angles_degrees": [105.8, 108.0, 108.3, 108.7, 110.7, 115.0], "iao_charge": -0.1, "iao_charge_in_the_clean_stack": -0.17}, {"atom": "As66", "bonds_angstrom": {"As84": 2.491, "Ga58": 2.523, "In77": 2.676, "In63": 2.677}, "bond_angles_degrees": [101.3, 105.7, 107.4, 109.4, 113.8, 117.7], "iao_charge": -0.1, "iao_charge_in_the_clean_stack": -0.17}, {"atom": "As81", "bonds_angstrom": {"As84": 2.548, "Ga90": 2.6, "In73": 2.625, "In91": 2.735}, "bond_angles_degrees": [105.9, 106.1, 106.2, 109.1, 110.2, 119.3], "iao_charge": -0.11, "iao_charge_in_the_clean_stack": -0.18}, {"atom": "In79", "bonds_angstrom": {"As71": 2.679, "As68": 2.72, "As87": 2.727, "In95": 3.008}, "bond_angles_degrees": [98.3, 98.9, 100.7, 103.6, 107.9, 140.4], "iao_charge": 0.14, "iao_charge_in_the_clean_stack": 0.25}, {"atom": "Ga92", "bonds_angstrom": {"As83": 2.481, "As100": 2.502, "As97": 2.557, "As99": 2.636}, "bond_angles_degrees": [87.1, 89.4, 100.7, 110.8, 120.5, 143.5], "iao_charge": 0.11, "iao_charge_in_the_clean_stack": 0.08}, {"atom": "In95", "bonds_angstrom": {"As103": 2.691, "As85": 2.74, "As98": 2.802, "In79": 3.008}, "bond_angles_degrees": [83.6, 83.9, 97.6, 107.5, 110.0, 165.3], "iao_charge": 0.14, "iao_charge_in_the_clean_stack": 0.25}, {"atom": "Al184", "bonds_angstrom": {"O215": 1.714, "O187": 1.743, "O172": 1.769, "O221": 1.802}, "bond_angles_degrees": [90.8, 91.9, 96.9, 113.2, 127.3, 129.9], "iao_charge": 1.38, "iao_charge_in_the_clean_stack": 1.35}], "distances_across_the_defect_angstrom": {"As84–As66": 2.49, "As84–As67": 2.52, "As84–As81": 2.55, "As67–As66": 3.92, "As66–As81": 4.07, "As67–As81": 4.1}, "new_bonds_angstrom": {"As66–As84": 2.49, "As67–As84": 2.52, "In79–In95": 3.01, "As81–As84": 2.55, "Ga92–As97": 2.56}, "broken_bonds_angstrom": {"In79–As84": 3.89, "As84–Ga92": 5.44, "As84–In95": 3.42, "Al184–O214": 2.87}, "largest_move_of_a_host_atom_angstrom": {"within 5 Å": 2.3, "beyond": 1.31}, "localised_orbitals": [{"eV": 1.05, "spin": "both", "filling": 0.0, "share_on_the_near_atoms": 0.47, "largest_shares": {"As84": 0.11, "As67": 0.07, "As81": 0.04, "As66": 0.04}}], "included_correction_for_periodic_images_eV": 0.03}], "passivated_in_HSE06": [{"charge": "+2", "net_spin_moment_mu_B": 0, "atoms": [{"atom": "H248", "bonds_angstrom": {"As84": 1.511}, "iao_charge": 0.0}, {"atom": "H249", "bonds_angstrom": {"As67": 1.504}, "iao_charge": 0.01}, {"atom": "H250", "bonds_angstrom": {"As81": 1.512}, "iao_charge": 0.01}, {"atom": "As84", "bonds_angstrom": {"H248": 1.511, "As66": 2.474, "In95": 2.678, "In79": 2.719}, "bond_angles_degrees": [101.7, 105.7, 109.1, 111.0, 114.3, 114.4], "iao_charge": 0.05, "iao_charge_in_the_clean_stack": -0.17}, {"atom": "As67", "bonds_angstrom": {"H249": 1.504, "Ga60": 2.472, "In59": 2.6, "In75": 2.615}, "bond_angles_degrees": [101.0, 104.3, 105.5, 109.6, 116.0, 118.1], "iao_charge": -0.06, "iao_charge_in_the_clean_stack": -0.17}, {"atom": "As66", "bonds_angstrom": {"As84": 2.474, "In77": 2.632, "In63": 2.64}, "bond_angles_degrees": [96.2, 97.8, 101.0], "iao_charge": -0.22, "iao_charge_in_the_clean_stack": -0.17}, {"atom": "As81", "bonds_angstrom": {"H250": 1.512, "Ga90": 2.543, "In73": 2.642, "In91": 2.691}, "bond_angles_degrees": [96.4, 101.4, 102.8, 108.6, 109.1, 133.1], "iao_charge": -0.08, "iao_charge_in_the_clean_stack": -0.18}, {"atom": "Ga58", "bonds_angstrom": {"As49": 2.411, "As65": 2.421, "As50": 2.432}, "bond_angles_degrees": [114.1, 115.7, 121.4], "iao_charge": 0.22, "iao_charge_in_the_clean_stack": 0.1}], "distances_across_the_defect_angstrom": {"As84–As66": 2.47, "As67–As66": 4.11, "As84–As67": 4.18, "As84–As81": 4.32, "As66–As81": 4.36, "As67–As81": 5.11}, "new_bonds_angstrom": {"As66–As84": 2.47, "As67–H249": 1.5, "As81–H250": 1.51, "As84–H248": 1.51, "Ga92–As97": 2.53}, "broken_bonds_angstrom": {"Ga58–As66": 3.45, "As84–Ga92": 4.76, "Al184–O214": 2.67}, "largest_move_of_a_host_atom_angstrom": {"within 5 Å": 1.23, "beyond": 0.41}, "included_correction_for_periodic_images_eV": 0.14}, {"charge": "+1", "net_spin_moment_mu_B": 1, "atoms": [{"atom": "H248", "bonds_angstrom": {"As84": 1.525}, "iao_charge": -0.01}, {"atom": "H249", "bonds_angstrom": {"As66": 1.507}, "iao_charge": 0.02}, {"atom": "H250", "bonds_angstrom": {"As81": 1.521}, "iao_charge": 0.02}, {"atom": "As84", "bonds_angstrom": {"H248": 1.525, "In79": 2.652, "In95": 2.655}, "bond_angles_degrees": [93.0, 94.6, 98.6], "iao_charge": -0.17, "iao_charge_in_the_clean_stack": -0.17}, {"atom": "As67", "bonds_angstrom": {"Ga60": 2.469, "In75": 2.607, "In59": 2.626}, "bond_angles_degrees": [104.1, 108.5, 113.1], "iao_charge": -0.13, "iao_charge_in_the_clean_stack": -0.17}, {"atom": "As66", "bonds_angstrom": {"H249": 1.507, "Ga58": 2.472, "In63": 2.627, "In77": 2.642}, "bond_angles_degrees": [102.0, 104.5, 106.1, 109.2, 114.5, 118.9], "iao_charge": -0.07, "iao_charge_in_the_clean_stack": -0.17}, {"atom": "As81", "bonds_angstrom": {"H250": 1.521, "Ga90": 2.539, "In73": 2.647, "In91": 2.688}, "bond_angles_degrees": [97.7, 99.2, 105.0, 108.6, 110.0, 131.7], "iao_charge": -0.09, "iao_charge_in_the_clean_stack": -0.18}, {"atom": "Ga92", "bonds_angstrom": {"As83": 2.472, "As100": 2.489, "As97": 2.539, "As99": 2.622}, "bond_angles_degrees": [89.4, 90.4, 99.7, 107.5, 120.3, 142.6], "iao_charge": 0.09, "iao_charge_in_the_clean_stack": 0.08}], "distances_across_the_defect_angstrom": {"As84–As67": 3.41, "As84–As66": 3.89, "As84–As81": 4.09, "As67–As66": 4.31, "As67–As81": 4.78, "As66–As81": 4.86}, "new_bonds_angstrom": {"As66–H249": 1.51, "As81–H250": 1.52, "As84–H248": 1.52, "Ga92–As97": 2.54}, "broken_bonds_angstrom": {"As84–Ga92": 4.14, "Al184–O214": 2.63}, "largest_move_of_a_host_atom_angstrom": {"within 5 Å": 1.26, "beyond": 0.34}, "hirshfeld_spins": {"As67": 0.46, "As84": 0.1}, "hyperfine_couplings_MHz": [{"atom": "As67", "isotope": "As-75", "isotropic": 324.0, "principal_values": [162.7, 164.8, 644.4]}, {"atom": "As84", "isotope": "As-75", "isotropic": 362.7, "principal_values": [331.3, 335.5, 421.2]}, {"atom": "In95", "isotope": "In-115", "isotropic": 173.2, "principal_values": [151.0, 152.4, 216.2]}, {"atom": "In59", "isotope": "In-115", "isotropic": -51.9, "principal_values": [-67.0, -62.3, -26.4]}], "localised_orbitals": [{"eV": 0.2, "spin": "down", "filling": 0.0, "share_on_the_near_atoms": 0.66, "largest_shares": {"As67": 0.37, "As84": 0.07}}], "included_correction_for_periodic_images_eV": 0.03}, {"charge": "0", "net_spin_moment_mu_B": 0, "atoms": [{"atom": "H248", "bonds_angstrom": {"As67": 1.508}, "iao_charge": 0.02}, {"atom": "H249", "bonds_angstrom": {"As66": 1.507}, "iao_charge": 0.01}, {"atom": "H250", "bonds_angstrom": {"As81": 1.523}, "iao_charge": 0.01}, {"atom": "As84", "bonds_angstrom": {"Ga92": 2.461, "In95": 2.617, "In79": 2.658}, "bond_angles_degrees": [93.4, 96.9, 99.8], "iao_charge": -0.31, "iao_charge_in_the_clean_stack": -0.17}, {"atom": "As67", "bonds_angstrom": {"H248": 1.508, "Ga60": 2.468, "In59": 2.609, "In75": 2.626}, "bond_angles_degrees": [102.2, 102.5, 106.5, 110.7, 116.4, 116.6], "iao_charge": -0.07, "iao_charge_in_the_clean_stack": -0.17}, {"atom": "As66", "bonds_angstrom": {"H249": 1.507, "Ga58": 2.478, "In63": 2.624, "In77": 2.649}, "bond_angles_degrees": [103.9, 104.0, 104.4, 109.9, 114.2, 118.7], "iao_charge": -0.07, "iao_charge_in_the_clean_stack": -0.17}, {"atom": "As81", "bonds_angstrom": {"H250": 1.523, "Ga90": 2.536, "In73": 2.64, "In91": 2.664}, "bond_angles_degrees": [98.5, 101.0, 107.1, 108.2, 109.7, 129.5], "iao_charge": -0.1, "iao_charge_in_the_clean_stack": -0.18}], "distances_across_the_defect_angstrom": {"As84–As67": 3.96, "As84–As81": 4.03, "As84–As66": 4.18, "As67–As66": 4.56, "As66–As81": 4.8, "As67–As81": 5.02}, "new_bonds_angstrom": {"As66–H249": 1.51, "As67–H248": 1.51, "As81–H250": 1.52}, "largest_move_of_a_host_atom_angstrom": {"within 5 Å": 0.46, "beyond": 0.19}, "included_correction_for_periodic_images_eV": -0.01, "near_atoms_angstrom": {"H249": [0.81, -0.61, -0.72], "H248": [-0.44, 1.07, -0.73], "H250": [-0.44, -0.59, 1.38], "As84": [1.2, 1.45, 1.38], "As66": [1.73, -1.47, -1.56], "As67": [-1.37, 1.87, -1.61], "As81": [-1.41, -1.53, 2.08], "In73": [-2.78, -2.77, 0.19], "In59": [-2.83, 0.15, -2.91], "Ga58": [0.18, -2.8, -2.96], "In95": [2.79, 0.25, 3.08], "In77": [3.24, -2.74, 0.21], "In75": [-2.81, 3.18, 0.15], "In79": [3.04, 3.02, 0.27], "In63": [3.18, 0.26, -2.89], "Ga92": [0.33, 3.25, 2.82], "Ga60": [0.2, 3.22, -2.96], "In91": [-3.0, 0.29, 3.2], "Ga90": [0.2, -3.17, 3.17], "As65": [-1.2, -4.14, -1.42], "As52": [1.55, 1.67, -4.36], "As68": [1.6, 4.53, -1.41], "As98": [1.97, -2.01, 4.38]}}], "hydrogen's_vibrations_in_r²SCAN": {"charge": "0", "stretches_with_only_that_bond's_atoms_moving_per_cm": [{"bond": "As81–H250", "length_angstrom": 1.523, "with_H": {"harmonic": 2052, "anharmonic_fundamental": 1925}, "with_D": {"harmonic": 1461, "anharmonic_fundamental": 1398}}], "harmonic_modes_of_its_H_with_all_other_atoms_held_per_cm": [487, 522, 540, 542, 576, 593, 2040, 2151, 2190], "their_zero_point_energy_eV": {"H": 0.598, "D": 0.423}}, "higher_forms_with_the_passivant": {"charge +2": {"HSE06": [{"eV_higher": 0.39, "net_spin_moment_mu_B": 0, "new_bonds_angstrom": {"As66–H249": 1.51, "As67–As84": 2.64, "As81–H250": 1.52, "As84–H248": 1.52, "Ga92–As97": 2.52}, "broken_bonds_angstrom": {"As84–Ga92": 4.21, "As84–In95": 3.07, "Al184–O214": 2.71}}], "r²SCAN": [{"eV_higher": 0.06, "net_spin_moment_mu_B": 0, "new_bonds_angstrom": {"As66–H249": 1.5, "As81–H250": 1.52, "As84–H248": 1.52, "Ga92–As97": 2.54}, "broken_bonds_angstrom": {"As84–Ga92": 4.17, "Al184–O214": 2.63}}]}, "charge +1": {"r²SCAN": [{"eV_higher": 0.1, "net_spin_moment_mu_B": 1, "new_bonds_angstrom": {"As67–H249": 1.51, "As81–H250": 1.52, "As84–H248": 1.53, "Ga92–As97": 2.55}, "broken_bonds_angstrom": {"As84–Ga92": 4.33, "Al184–O214": 2.59}}]}, "charge 0": {"r²SCAN": [{"eV_higher": 0.16, "net_spin_moment_mu_B": 0, "new_bonds_angstrom": {"As66–H249": 1.51, "As81–H250": 1.51, "As84–H248": 1.52}}, {"eV_higher": 0.48, "net_spin_moment_mu_B": 0, "new_bonds_angstrom": {"As66–H249": 1.51, "As81–H250": 1.53, "As84–H248": 1.53, "Ga92–As97": 2.55}, "broken_bonds_angstrom": {"As84–Ga92": 4.12}}]}}, "charges_tried_and_not_held_with_the_passivant": {"r²SCAN": {"+3": "the charge or a change of bonds went elsewhere in the stack"}}, "run_times": ["r²SCAN relaxation in our DFT code, 79 runs (246 to 248 atoms): 112 to 2,847 s each on 16 vCPUs (AMD EPYC, AMD EPYC 9755, Intel Xeon, Intel Xeon 6975P-C, Intel Xeon Platinum 8375C).", "search of the defect's forms with the learned potential PET-MAD, 6 runs (246 to 249 atoms): 165 to 536 s each on 16 vCPUs (AMD EPYC, Intel Xeon).", "r²SCAN single point with a search for lower states in our DFT code, 6 runs (246 to 248 atoms): 107 to 740 s each on 32 vCPUs (AMD EPYC, Intel Xeon).", "r²SCAN rough single points on the proposed forms in our DFT code, 24 runs (246 to 249 atoms): 92 to 430 s each on 16 vCPUs (AMD EPYC, AMD EPYC 9755, Intel Xeon, Intel Xeon 6975P-C).", "r²SCAN relaxation in our DFT code, 46 runs (246 to 249 atoms): 13 to 39 s each on one H100.", "relaxations with a learned potential, and not DFT, 23 runs (246 to 249 atoms): 3 to 14 s each on one shared H100.", "r²SCAN single point with a search for lower states in our DFT code, 8 runs (246 to 249 atoms): 17 to 20 s each on one H100.", "HSE06 relaxation in our DFT code, 8 runs (246 to 248 atoms): 231 to 944 s each on 32 vCPUs (AMD EPYC, Intel Xeon).", "HSE06 single point with a search for lower states in our DFT code, 4 runs (247 to 248 atoms): 51 to 55 s each on one H200.", "HSE06 relaxation in our DFT code, 11 runs (246 to 249 atoms): 20 to 46 s each on one H100.", "HSE06 single point with a search for lower states in our DFT code, 10 runs (246 to 249 atoms): 54 to 72 s each on one H100.", "HISS single point with a search for lower states in our DFT code, 10 runs (246 to 249 atoms): 68 to 86 s each on one H100.", "HISS single point with a search for lower states in our DFT code (247 atoms): 81 s on one H200.", "TASK single point with a search for lower states in our DFT code, 10 runs (246 to 249 atoms): 15 to 29 s each on one H100.", "TASK single point with a search for lower states in our DFT code (247 atoms): 102 s on 32 vCPUs (AMD EPYC).", "r²SCAN displacements of hydrogen in our DFT code (249 atoms): 3,338 s on 16 vCPUs (Intel Xeon Platinum 8259CL)."]}